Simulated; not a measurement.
{"formula": "WCo3", "space_group": "P-6m2", "property": "thermal expansion", "method": {"name": "harmonic phonons by finite displacements in r²SCAN", "program": "Our DFT code for the forces and phonopy 4.13 for the interpolation, with our own scripts for the force constants and sums", "known_error": "In our tests of r²SCAN, 11 of 136 crystals with a measured structure had an imaginary mode, and in 7 crystals whose lowest mode was at 20i to 73i cm⁻¹, VASP's lay within 9 cm⁻¹ of it."}, "notes": ["Those differ slightly, which adds to the error of any difference between the runs, and can by itself fail a check.", "The electrons are smeared by 0.15 eV, which weakens any anomaly that comes from the Fermi surface.", "The k-points can move a metal's low modes far: in our tests a denser mesh raised one by half in one metal, and made a large imaginary one real in another.", "Wavevectors q are in the reciprocal axes of the conventional cell.", "The values leave out spin–orbit coupling.", "The remaining notes are on the crystal's structure and ground state.", "r²SCAN can give a metal moments that are too large, or that the real one lacks, and can choose the wrong order."], "structure": {"cell": {"a": 2.624, "c": 8.227}, "sites": [["W", "1a", 0, 0, 0], ["Co", "1b", 0, 0, 0.5], ["Co", "2h", "1/3", "2/3", 0.2674]], "relaxed_in": "r²SCAN", "starting_structure": "an ordered model of a disordered alloy, made by putting other elements into a structure from the Materials Project or the Crystallography Open Database and relaxing it with the learned potential PET-OMat"}, "values": {"mean_linear_expansion_at_300_K_1e-6_per_K": null}, "ground_state": {"method": "r²SCAN", "program": "our DFT code", "energy_above_hull_meV_per_atom": 305, "magnetic_order": "antiferromagnetic"}, "notes_on_the_results": {"notes": ["No expansion was calculated, since the quasi-harmonic approximation needs every phonon to be real.", "There are imaginary modes at 1 of the 8 wavevectors that were calculated. The lowest calculated mode is 14i cm⁻¹ at q = (1/4, 1/4, 1/2). It has 57% of its kinetic energy on W and 43% on Co. So in r²SCAN the crystal would distort at 0 K, but that functional can invent such a mode in a magnetic metal. In our test it gave a stable ferromagnet (hcp Co) a mode of about 250i cm⁻¹ in two codes, where PBEsol has a real one at 266 cm⁻¹. The interpolation between the waves goes down to 54i cm⁻¹, which may be its own error.", "The remaining notes are on the crystal's structure and ground state.", "Another structure of this formula, a measured one (COD 1524836) in space group P6_3/mmc, lies 217 meV per atom below the crystal."]}, "run_times": {"this_property": ["Our DFT code, r²SCAN single point, 10 runs (8 atoms, spin-polarised): from 28 s to 2.3 min (both of those: 2,304 k-points) on 16 vCPUs (AMD EPYC), summing to 17 min.", "Our DFT code, r²SCAN single point, 18 runs (32 atoms, spin-polarised): from 9.7 min to 34 min (both of those: 960 k-points) on 32 vCPUs, summing to 4.2 h.", "Our DFT code, r²SCAN single point, 8 runs (16 atoms, 1,152 k-points, spin-polarised): 17 to 23 min each on 16 vCPUs (AMD EPYC), summing to 2.8 h.", "phonopy, phonon spectrum and thermal properties from given force constants (4 atoms): 1 s on 4 vCPUs (AMD EPYC).", "phonopy, phonon density of states from given force constants (4 atoms): 1 s on 4 vCPUs (Intel Xeon).", "Together these used 182 vCPU-hours."]}}